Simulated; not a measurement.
{"formula": "Mg2V2O7", "space_group": "P2_1/c", "property": "point defect", "of": {"defect": "interstitial O"}, "method": {"name": "r²SCAN supercell at one k-point, searched from several starting structures in PBEsol, relaxed in VASP, given its energies by single points in our DFT code, corrected for its size, and set against HSE06's band edges", "program": "VASP 6.6.1 for the supercells' structures, with our DFT code for their energies, our DFT code for the band edges and the permittivity, and pydefect 0.10.1 for the correction", "known_error": "This sort of defect wasn't checked systematically, but donors' levels deeper than 0.1 eV were 0.4 eV from measured ones on average, and anion vacancies' 0.6 eV; formation energies were 0.5 eV off for Schottky and Frenkel pairs, nearly all in halides, and a like calculation of neutral oxygen vacancies was 0.8 eV off. All those tests but the oxygen vacancies' had VASP's energies for the supercells, and not our DFT code's. The cells weren't relaxed again in our DFT code, which would usually change the energies only slightly."}, "notes": ["Charges from +2 to −2 were calculated, in a supercell of 88 atoms whose images lie 10.5 Å apart. There, at one mean-value k-point, away from Γ, VASP relaxed 17 defect structures with PBEsol, and then, with r²SCAN, the best at each charge that the defect held. A relaxation stops, often at its first step in the second functional, once it is predicted to gain under 4 meV more in the first or 8 meV in the second, and that gain is counted. One that runs out of steps may have up to 50 meV left. The size correction (after Kumagai and Oba) uses a static permittivity of 7.2 to 9.2 by axis.", "Each charge's spin was chosen at a k-point that splits degenerate levels, and in PBEsol unless another came close there, so a higher one may be the true one. Only its likeliest places were calculated, so a lower one may have been missed. Only the nearest neighbours are listed, so longer bonds may be left out. In such a compound of V, HSE06's gap may be too wide as well as too narrow, and the levels' depths err with it. The edges' error also passes into the formation energies of charged states, and of those with a shallow or localised carrier.", "The remaining notes are on the crystal's structure and ground state.", "In our tests on thirteen oxides of pentavalent V, the gap in r²SCAN was from 13% narrower than the measured one to 30% wider, and more often wider."], "values": {"host_band_gap_eV": 4.78, "stable_charges": [2, 0, -2], "transition_levels": [{"charges": "+2/0", "above_valence_band_eV": 1.8, "below_conduction_band_eV": 2.98}, {"charges": "0/-2", "above_valence_band_eV": 3.2, "below_conduction_band_eV": 1.59}], "formation_energy_with_fermi_level_at_valence_band_top_eV": {"+2": -0.96, "+1": 1.39, "0": 2.65, "-1": 6.36, "-2": 9.04}, "formation_energy_with_fermi_level_in_mid_gap_eV": 2.65, "growth_for_these_energies": {"favours_the_defect": "most", "chemical_potentials_from_elements_at_0_K_eV": {"O": -1.1}, "in_equilibrium_with": ["O₂ gas at 1000 K and 1 bar"]}, "opposite_growth": {"chemical_potentials_from_elements_at_0_K_eV": {"O": -2.17}, "in_equilibrium_with": ["solid Mg₃V₂O₈ from the Materials Project", "solid V₆O₁₁ from the Materials Project"], "adds_to_formation_energy_eV": 1.07}, "unpaired_electrons": {"+2": 2, "0": 0, "-2": 0}}, "structure": {"cell": {"a": 6.602, "b": 8.388, "c": 9.457, "beta": 100.71}, "sites": [["Mg", "4e", 0.1469, 0.1215, 0.4637], ["Mg", "4e", 0.3077, 0.1105, 0.1811], ["V", "4e", 0.1931, 0.02, 0.8143], ["V", "4e", 0.3595, 0.7419, 0.0308], ["O", "4e", 0.0288, 0.0781, 0.2472], ["O", "4e", 0.149, 0.6216, 0.9956], ["O", "4e", 0.1718, 0.1309, 0.9598], ["O", "4e", 0.2519, 0.1406, 0.6845], ["O", "4e", 0.3226, 0.6278, 0.652], ["O", "4e", 0.3917, 0.6297, 0.3767], ["O", "4e", 0.4295, 0.1307, 0.399]], "relaxed_in": "r²SCAN", "starting_structure": "a measured one from the Crystallography Open Database"}, "ground_state": {"method": "r²SCAN", "program": "our DFT code", "energy_above_hull_meV_per_atom": 0, "magnetic_order": "none"}, "notes_on_the_results": {"notes": ["Aligned by the mean electrostatic potential, HSE06's valence-band top lies 0.71 eV below r²SCAN's, and its conduction-band bottom 0.55 eV above r²SCAN's, whose gap is 3.52 eV with the supercell's settings. Unless it is said below, a deep level stays put while those edges move, so its depth changes by that edge's shift.", "The formation energies and levels are from single points in our DFT code with r²SCAN, at the same k-point, on the structures that VASP relaxed: the perfect cell's and the defect's at charges of +2, +1, 0, −1 and −2. The elements' energies are our DFT code's too, as the chemical potentials are. The structures, the spins and the orbitals that decide which states count are VASP's. So are r²SCAN's own gap and band edges above.", "The level (+2/0) takes more than one electron at once (negative U), and there the charge +1 lies 0.55 eV higher. The level (0/−2) takes more than one electron at once (negative U), and there the charge −1 lies 0.52 eV higher.", "At a charge of −2, it has 1 V at 1.63 Å. At a charge of 0, it has 1 O at 1.49 Å. At a charge of +2, with two unpaired electrons and 92% of the atoms' spin on two O, it has 1 O at 1.23 Å, and one V atom has moved 1.4 Å away from it.", "From its element at 0 K, whatever else that would form, it costs 1.10 eV less.", "O₂ is taken as no richer than at 1000 K and 1 bar, and all else is at 0 K. With the Fermi level less than 0.48 eV above the valence-band top, or less than 0.26 eV below the conduction-band bottom, its energy is below zero, so it would form until it had pushed the Fermi level back."]}, "run_times": {"this_property": ["Our DFT code, r²SCAN single point (44 atoms, 24 k-points): 8 s on 16 vCPUs (AMD EPYC).", "Our DFT code, HSE06 single point with band energies (44 atoms, 12 k-points, bands at 3 k-points): 3.8 min on 16 vCPUs (AMD EPYC).", "Our DFT code, r²SCAN single point with band energies (44 atoms, 36 k-points, bands at 4 k-points): 12 s on 16 vCPUs (AMD EPYC).", "Our DFT code, r²SCAN DFPT Γ-point phonons, permittivity and Born charges with their ground state (44 atoms, 24 k-points, further k-points of its own for the field's response): 3.5 min on 16 vCPUs (AMD EPYC).", "pydefect, finite-size charge corrections, 18 runs: 2 to 3 s each on 4 vCPUs (AMD EPYC), summing to 40 s.", "Our DFT code, r²SCAN single point, 6 runs (1 k-point): from 40 s (89 atoms) to 3.5 min (89 atoms, charged cell) on 4 vCPUs (Intel Xeon), summing to 9.7 min.", "Its runs, timed or not, include those on the perfect crystal, and any on an element, but not those behind its hull of competing phases."]}}